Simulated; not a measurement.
{"formula": "BaRh2Ga2", "space_group": "I4/mmm", "property": "relaxed structure and formation energy", "method": {"name": "r²SCAN", "program": "dft", "known_error": "On alloys and other crystals with few anions or none in our tests, it missed measured formation enthalpies by 0.05 eV per atom and volumes by 1.5% on average. Its competing phases and elements may have used any of our builds. Put on one zero, their energies agreed within 0.13 meV per atom in nine of ten, but about one magnetic run in fifty ended in another state."}, "notes": ["A learned potential took the relaxation's first steps, and DFT finished it. No distortion of lower symmetry was looked for, except any that an order of spins or orbitals brings, so the crystal may be unstable against one.", "The hull is built from a list of measured and predicted phases of these elements, in the same method. Most of those were relaxed by a learned potential and then loosely by DFT, which in a few left the potential's cell as it was.", "In our tests the cohesive energies of 22 transition metals missed by 0.4 eV per atom on average, and a compound carries its elements' errors in proportion.", "The states at the Fermi level are averaged over about 0.1 eV.", "The formation energy is relative to bcc Ba, fcc Rh and α-Ga."], "structure": {"cell": {"a": 4.424, "c": 10.597}, "sites": [["Ba", "2a", 0, 0, 0], ["Rh", "4d", 0, 0.5, 0.25], ["Ga", "4e", 0, 0, 0.3535]], "relaxed_in": "r²SCAN", "before_relaxation": {"source": "a calculated one from the Open Quantum Materials Database", "space_group": "I4/mmm", "cell": {"a": 4.448, "c": 10.635}, "sites": [["Ba", "2a", 0, 0, 0], ["Rh", "4d", 0, 0.5, 0.25], ["Ga", "4e", 0, 0, 0.3571]]}}, "values": {"formation_energy_eV_per_atom": -0.71, "energy_above_hull_meV_per_atom": 37, "cohesive_energy_eV_per_atom": 4.43, "band_gap_eV": 0.0, "states_at_fermi_level_per_eV_per_atom": 0.29, "unenhanced_sommerfeld_coefficient_mJ_per_K2_per_mol_of_atoms": 0.68, "density_g_per_cm3": 7.73, "volume_Å3_per_atom": 20.74, "magnetic_order": "none", "dimensions_of_bonding": 3, "is_polar": false, "nearest_neighbours_Å": {"Rh–Ga": 2.47, "Ba–Rh": 3.45}, "neighbours": {"Ba": "8 Rh at 3.45 Å and 8 Ga at 3.49 Å", "Rh": "4 Ga at 2.47 Å, 4 Rh at 3.13 Å and 4 Ba at 3.45 Å", "Ga": "4 Rh at 2.47 Å, 1 Ga at 3.10 Å and 4 Ba at 3.49 Å"}, "lowest_mixture_of_other_formulas": [{"formula": "BaRh3Ga2", "space_group": "P6/mmm", "share_of_atoms": 0.4, "formation_energy_eV_per_atom": -0.664, "structure_is_from": "Alexandria"}, {"formula": "BaRh2Ga3", "space_group": "Cmcm", "share_of_atoms": 0.4, "formation_energy_eV_per_atom": -0.721, "structure_is_from": "OQMD"}, {"formula": "BaRhGa", "space_group": "P4/nmm", "share_of_atoms": 0.2, "formation_energy_eV_per_atom": -0.653, "structure_is_from": "OQMD"}], "energy_above_that_mixture_meV_per_atom": -26}, "notes_on_the_results": {"notes": ["The crystal lies 37 meV per atom above another structure of this formula, one built by analogy with a form of SrRh₂Ga₂, in space group Fddd. That structure has a formation energy of −0.747 eV per atom and 21.6 Å³ per atom, and is listed with 10 atoms in its primitive cell. On its own mesh of k-points, that structure's gap is zero in r²SCAN.", "No lower state came from starting with parallel spins.", "Its electrons could fill whole bands, but these overlap the next by at least 0.81 eV."]}, "run_times": {"relaxation_and_ground_state": ["The learned potential PET-MAD, first guess at the structure, which DFT may not use (5 atoms): 13 s on 4 vCPUs (AMD EPYC).", "r²SCAN single point, 5 runs (5 atoms): from 7 s (288 k-points, spin-polarised, light settings) to 13 s (128 k-points, spin-polarised) on 4 vCPUs (Intel Xeon), summing to 48 s.", "r²SCAN relaxation, 2 runs (5 atoms): 21 s (400 k-points, 6 steps) and 26 s (864 k-points, 5 steps) on 4 vCPUs (Intel Xeon).", "r²SCAN single point with band energies (5 atoms, 512 k-points, bands at 199 k-points): 22 s on 4 vCPUs (Intel Xeon).", "Together these used 8.7 vCPU-minutes."]}}